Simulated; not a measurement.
{"formula": "Tl2RhNp3O12", "space_group": "P1", "property": "band gap", "method": {"name": "HSE06, without phonons or spin–orbit coupling", "program": "dft", "known_error": "We have no test on such magnets, and in our tests on four magnetic dioxides of actinides HSE06 missed the measured gap by 0.3 eV on average."}, "notes": ["Spin–orbit coupling, which is left out, splits a partly filled f shell, and may change this gap markedly.", "Coordinates of k are in the reciprocal axes of the conventional cell.", "The remaining notes are on the crystal's structure and ground state.", "A partly filled 5f shell has several states in r²SCAN, and a calculation can end in one that is up to 0.1 eV per atom above the lowest, with another gap and another ranking of the magnetic orders. An order of the 5f electrons can distort a crystal far more here than it really does: in our tests it strained a cubic one by 3.5%.", "The ground state's moments on neptunium are the spins alone, without the orbital moments that spin–orbit coupling brings. The real moments on neptunium, and their order, may be quite different, or they may vanish.", "r²SCAN puts the filled 5f levels of neptunium too high and the empty ones too low, so the real gap may be much wider than r²SCAN's, as it was by 1.5 to 2 eV in our tests of three dioxides.", "The magnetic orders were compared without spin–orbit coupling, which is strong on Rh, and can change which is lowest.", "r²SCAN can choose the wrong magnetic order, or give one to a crystal that really has none."], "caution": "Some of these results are doubtful; see the notes after them.", "structure": {"cell": {"a": 7.483, "b": 7.851, "c": 10.865, "alpha": 89.86, "beta": 86.06, "gamma": 89.54}, "sites": [["Tl", "1a", 0, 0, 0], ["Tl", "1a", 0.0454, 0.4822, 0.2303], ["Tl", "1a", 0.5127, 0.475, 0.5004], ["Tl", "1a", 0.6082, 0.9128, 0.7411], ["Rh", "1a", 0.2472, 0.8854, 0.3099], ["Rh", "1a", 0.7474, 0.3847, 0.8102], ["Np", "1a", 0.0007, 0.6376, 0.5615], ["Np", "1a", 0.2456, 0.3875, 0.8117], ["Np", "1a", 0.4963, 0.1366, 0.0622], ["Np", "1a", 0.5005, 0.6356, 0.0595], ["Np", "1a", 0.7435, 0.8875, 0.3125], ["Np", "1a", 0.9983, 0.1373, 0.5586], ["O", "1a", 0.0068, 0.8817, 0.249], ["O", "1a", 0.0087, 0.3739, 0.4889], ["O", "1a", 0.1798, 0.0623, 0.4361], ["O", "1a", 0.1807, 0.6961, 0.4207], ["O", "1a", 0.1994, 0.582, 0.666], ["O", "1a", 0.2076, 0.2122, 0.6937], ["O", "1a", 0.2852, 0.5628, 0.9294], ["O", "1a", 0.3001, 0.1874, 0.9524], ["O", "1a", 0.3097, 0.0672, 0.1929], ["O", "1a", 0.3096, 0.7073, 0.1834], ["O", "1a", 0.485, 0.4038, 0.1278], ["O", "1a", 0.4848, 0.8794, 0.3722], ["O", "1a", 0.5093, 0.871, 0.9893], ["O", "1a", 0.5112, 0.3958, 0.7487], ["O", "1a", 0.6756, 0.1948, 0.9257], ["O", "1a", 0.6837, 0.5646, 0.931], ["O", "1a", 0.6961, 0.0803, 0.167], ["O", "1a", 0.7051, 0.7063, 0.193], ["O", "1a", 0.7889, 0.066, 0.4306], ["O", "1a", 0.8044, 0.6849, 0.4488], ["O", "1a", 0.8073, 0.207, 0.685], ["O", "1a", 0.8164, 0.569, 0.6903], ["O", "1a", 0.9781, 0.9025, 0.6298], ["O", "1a", 0.9808, 0.3692, 0.8713]], "relaxed_in": "r²SCAN", "starting_structure": "a calculated one from the Alexandria database"}, "values": {"band_gap_eV": 1.41, "gap_type": "direct", "valence_top_at": "zone-boundary point k = (0.5, 0, 0.5)", "conduction_bottom_at": "zone-boundary point k = (0.5, 0, 0.5)", "least_direct_gap_eV": 1.41, "band_gap_with_spin_orbit_eV": null}, "ground_state": {"method": "r²SCAN", "program": "dft", "energy_above_hull_meV_per_atom": 76, "band_gap_eV": 0.23, "band_gap_with_spin_orbit_eV": 0.19, "magnetic_order": "ferrimagnetic", "kind_of_order_is_decided_in_this_method": false}, "notes_on_the_results": {"notes": ["Both edges belong to the spin of the negative moments.", "HSE06's state is the lower of two that were found with the d or f orbitals filled differently, by 17 meV per atom.", "HSE06 can hold up moments and open a false gap in a compound of a 4d or 5d metal that is really a metal, as many ruthenates and molybdates are.", "HSE06 with spin–orbit coupling isn't set up here for magnets. The change that the coupling makes in r²SCAN would leave a gap of 1.37 eV, but what it does to this partly filled shell there needn't hold in HSE06.", "The remaining notes are on the crystal's structure and ground state.", "The crystal's relaxation began in space group R-3m with 18 atoms in the primitive cell, and didn't keep that symmetry.", "Against the structure on which the magnetic orders were first compared, the lowest one's relaxation shifts atoms by up to 0.99 Å.", "The magnetic order is in doubt, since the runs that ranked the orders may have filled the orbitals differently.", "The ground state's band edges weren't searched for again with spin–orbit coupling, so its gap with that may be too wide."]}, "run_times": {"this_property": ["HSE06 single point with band energies, with its SCF unconverged (36 atoms, 12 k-points, bands at 8 k-points, spin-polarised): 85 s on 32 vCPUs (AMD EPYC).", "HSE06 single point with band energies, 2 runs (36 atoms, 12 k-points, bands at 8 k-points, spin-polarised): 17 to 27 min each on 32 vCPUs (AMD EPYC).", "PBEsol+U single point, 2 runs (36 atoms, 4 k-points, spin-polarised): 33 s to 4.0 min each on 4 vCPUs (AMD EPYC).", "PBEsol+U search for the lowest filling of the orbitals (36 atoms, 4 k-points, spin-polarised, light settings): 3.3 min on 4 vCPUs (AMD EPYC).", "Together these used 25 vCPU-hours."]}}